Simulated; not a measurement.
{"formula": "TaMoO4", "space_group": "I4_1md", "property": "a calculation that gave no result", "of": {"calculation": "the phonons' Boltzmann equation", "settings": {"functional": "r2SCAN+U", "temperature": 300, "grain": 100}}, "method": {"name": "the phonons' Boltzmann equation, for the crystal as relaxed in r²SCAN+U (U = 2.7 eV on Mo)", "program": "dft"}, "notes": ["The remaining notes are on the crystal's structure and ground state.", "The gap in r²SCAN+U may be too narrow, but a U on Mo or W can also open a gap in a crystal that is really a metal.", "r²SCAN+U can choose the wrong magnetic order, or give one to a crystal that really has none.", "A U can give moments to a compound with one d electron that really has none, as it does the metal SrVO₃, and VO₂, whose ions really pair."], "caution": "Some of these results are doubtful; see the notes after them.", "structure": {"cell": {"a": 6.888, "c": 5.902}, "sites": [["Ta", "4a", 0, 0, 0], ["Mo", "4a", 0, 0, 0.4732], ["O", "8b", 0, 0.2853, 0.47], ["O", "8b", 0, 0.2933, 0.9969]], "relaxed_in": "r²SCAN+U (U = 2.7 eV on Mo)", "starting_structure": "a guess, made by putting other elements into another crystal's structure, and relaxing or resizing it with learned potentials"}, "ground_state": {"method": "r²SCAN+U", "program": "dft", "energy_above_hull_meV_per_atom": 205, "magnetic_order": "ferromagnetic"}, "notes_on_the_results": {"notes": ["Those differ slightly, which adds to the error of any difference between the runs, and can by itself fail a check.", "The conductivity isn't settled, since the fitted force constants miss the cubic forces by 26.3%, where the limit is 25%. That is a failure of the fit, which in a magnet or a metal can come of the electrons changing their state as the atoms move.", "The remaining notes are on the crystal's structure and ground state.", "The crystal lies 205 meV per atom above another structure of this formula, one from our own calculations in space group P-42_1m.", "The gap depends on the magnetic order: on the k-points of the final runs in r²SCAN+U, an order with opposed spins at +5.3 meV per Mo has a gap about 0.4 eV wider than the given order's."]}, "run_times": {"this_calculation": ["Drawing of randomly displaced supercells: 2 s on 4 vCPUs (AMD EPYC).", "r²SCAN+U single point, 33 runs (spin-polarised): from 6.3 min (36 atoms, 12 k-points) to 28 min (60 atoms, 16 k-points) on 16 vCPUs (AMD EPYC), summing to 9.0 h.", "r²SCAN+U single point, 40 runs (spin-polarised): from 8.2 min (48 atoms, 32 k-points) to 20 min (60 atoms, 32 k-points) on 32 vCPUs, summing to 8.0 h.", "r²SCAN+U single point, 48 runs (spin-polarised): from 29 s (36 atoms, 12 k-points) to 4.4 min (60 atoms, 24 k-points) on 16 vCPUs, summing to 1.7 h.", "r²SCAN+U single point (48 atoms, 36 k-points, spin-polarised): 2.4 min on 32 vCPUs (AMD EPYC).", "r²SCAN+U single point, with its SCF unconverged, 27 runs (spin-polarised): from 8.1 min (48 atoms, 32 k-points) to 18 min (60 atoms, 32 k-points) on 16 vCPUs (AMD EPYC), summing to 5.5 h.", "PBEsol+U single point (12 atoms, 4×4×4 k-mesh, spin-polarised): 6 s on 4 vCPUs (AMD EPYC).", "PBEsol+U search for the lowest filling of the orbitals, 2 runs (12 atoms, 3×3×3 k-mesh, spin-polarised, light settings): 6 to 61 s each on 4 vCPUs (AMD EPYC).", "PBEsol+U relaxation (12 atoms, 4×4×4 k-mesh, spin-polarised, 7 steps): 54 s on 4 vCPUs (AMD EPYC).", "PBEsol+U single point, 3 runs (12 atoms, spin-polarised): from 5 s (32 k-points, light settings) to 29 s (256 k-points) on 4 vCPUs (AMD EPYC), summing to 42 s.", "PBEsol+U single point with band energies, 2 runs (12 atoms, 256 k-points, spin-polarised): 23 s (bands at 20 k-points) and 44 s (bands at 51 k-points) on 4 vCPUs (AMD EPYC).", "PBEsol+U DFPT permittivity and Born charges with their ground state (12 atoms, 192 k-points, 384-point k-mesh for the field's response in a reduced basis, 640-point k-mesh for the sum of the electric susceptibility, spin-polarised): 2.2 min on 16 vCPUs (AMD EPYC).", "phono3py, harmonic phonons, after a fit of force constants to given forces (12 atoms, 686 q-points): 60 s on 16 vCPUs (AMD EPYC).", "Together these used 518 vCPU-hours."]}}